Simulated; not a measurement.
{"formula": "Y4PdAg2Ga", "space_group": "R-3m", "property": "surface energy and work function", "of": {"face": "(0 0 0 1)", "terminations": ["Ag, with Y at 0.89 Å beneath it as cut", "Y, with Pd at 0.98 Å beneath it as cut"]}, "method": {"name": "r²SCAN on a slab", "program": "dft", "known_error": "In our r²SCAN tests, work functions were 0.2 eV too low on average and up to 0.7 (37 faces of 16 crystals), and five elements' mean surface energies within 21% of measurement; compounds' are untested."}, "notes": ["The surface stress is rough: in our test on one face of a metal, it went from 0.8 to 1.9 N/m with the mesh and the thickness.", "The slab's two sides differ, so its energy and stress are their means, and any pair of numbers is in the order of the terminations.", "The slab is bare and stoichiometric. A learned potential (PET-OMat) chose its cut and starting positions, from which r²SCAN relaxed it, with its middle held. A reconstruction may have been missed, and no other thickness was tried."], "structure": {"cell": {"a": 5.059, "c": 24.832}, "sites": [["Y", "6c", 0, 0, 0.1224], ["Y", "6c", 0, 0, 0.373], ["Pd", "3a", 0, 0, 0], ["Ag", "6c", 0, 0, 0.2469], ["Ga", "3b", 0, 0, 0.5]], "relaxed_in": "r²SCAN", "starting_structure": "a calculated one from the Alexandria database", "slab": {"atoms": 16, "thickness_A": 16.6, "surface_cell": {"a": 5.06, "b": 5.06, "gamma": 120.0}}}, "values": {"mean_surface_energy_J_per_m2": 1.22, "work_function_eV": [3.52, 2.59], "mean_tensile_surface_stress_averaged_over_directions_N_per_m": 1.5, "outer_atoms_move_out_from_slab_middle_A": [{"Ag": -0.25}, {"Y": -0.06}]}, "ground_state": {"method": "r²SCAN", "program": "dft", "energy_above_hull_meV_per_atom": 23, "magnetic_order": "none"}, "notes_on_the_results": {"notes": ["The cut breaks 18.0 Y–Ag (3.13 to 3.14 Å), 13.5 Pd–Ag (3.62 Å), 13.5 Y–Y (3.57 Å), 4.5 Y–Ga (3.15 Å) and 4.5 Y–Pd (3.04 Å) bonds per nm², for the two new faces together.", "Another cut of this face gives 1.2 J/m², as the mean of its two sides.", "Another cut of this face gives 1.2 J/m²."]}, "run_times": {"this_property": ["The learned potential PET-OMat, first guess at the structure, which DFT may not use (8 atoms): 9 s on 4 vCPUs (AMD EPYC).", "The learned potential PET-OMat, screening and relaxations of candidate slabs, 3 runs (at most 112 atoms): from 33 s (1 face) to 3.9 min (15 faces) on 16 vCPUs, summing to 5.1 min.", "r²SCAN relaxation in a fixed cell, 6 runs (cell with vacuum): from 25 s (16 atoms, 64 k-points, 5 steps) to 2.5 min (32 atoms, 40 k-points, 5 steps) on 16 vCPUs, summing to 9.2 min.", "r²SCAN single point, 10 runs: from 9 s (16 atoms, 121 k-points, cell with vacuum) to 2.8 min (16 atoms, 704 k-points) on 16 vCPUs, summing to 17 min.", "r²SCAN single point (8 atoms, 968 k-points): 53 s on 4 vCPUs (AMD EPYC).", "Together these used 8.4 vCPU-hours.", "These runs were for 6 cuts of its faces together."]}}